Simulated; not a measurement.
{"property": "capture of carriers at a defect's level", "host": "wurtzite GaN", "formula": "GaN", "space_group": "P6_3mc", "defect": "Ca on a site of Ga next to Ca on a site of Ga", "symbol": "Ca_Ga–Ca_Ga", "level": "(+1/0)", "method": "Every value is calculated by DFT, and not measured, in our plane-wave PAW DFT code. Each is under its method's name: the screened hybrid HSE06; DD-r²SCAN, which is r²SCAN with a share of 1/ε∞ = 0.184 of unscreened exact exchange; the middle-range hybrid HISS; or plain r²SCAN, whose gap is too narrow. The cell has 156 sites, on r²SCAN's lattice, with one mean-value k-point and smooth cutoffs centred on 480 eV (HSE06 and HISS) and 510 eV (DD-r²SCAN and r²SCAN). Each charge's start came from a search of many sites, shapes and spins in r²SCAN and HSE06, on an earlier build. HSE06 relaxed those starts. To find two states that a downhill path joins, one charge's structure is then given the other charge and relaxed. Each method relaxed both states at those spins, and followed each along the line through the minima, with closed shells kept unpolarised. Lower electronic states were searched for at both minima's structures, and not at the other points. The points take a looser SCF tolerance than the default, which moved a test's energy by under 0.2 meV. Where the carrier leaves its orbital on the defect, the difference of the two curves is extended as a straight line. Levels have Kumagai and Oba's correction (Phys. Rev. B 89, 195205), and count from that method's own band edges. The ions beyond the cell are added, as a second vibration that a point charge displaces, to the relaxation energies, Huang–Rhys factors, light, barriers and cross-sections. Cross-sections follow Alkauskas, Yan and Van de Walle (Phys. Rev. B 90, 075202), on each method's anharmonic curves. All take HSE06's electron–phonon coupling with the bands within 26 meV of the edge, uncorrected for the cell's charge, and a point charge's Sommerfeld factor at HSE06's harmonic mean mass. That analysis is by our own code. There is no spin–orbit coupling, dispersion term, vibrational entropy or narrowing of the gap by vibrations.", "lab_check": {"result": "This kind missed most of the marks that were set before it was compared with measurements. Only its levels passed. The figures are HSE06's, mostly for Si, Ge and GaN, and no gate oxide or silicon nitride was checked.", "levels": "Passed in HSE06 and DD-r²SCAN, and missed in the other two. 55 of 57 were found, and missed by 0.13 eV on average (10% of the gap), and by up to 0.67. DD-r²SCAN's missed by 0.13, HISS's by 0.18 and r²SCAN's by 0.28. Differences within a host missed by 0.14 eV, which is 90% of their mean size, though those over 0.2 eV had the right sign in 93% of pairs. The only three in oxides (Ga₂O₃ and ZnO) were all about 0.4 eV too shallow (34 to 71% of their depth). HSE06's gaps of GaN and AlN are 8% too narrow, and the other hybrids' 5 to 16% too wide. Oxides' gaps may be further off.", "relaxation_energies": "Missed. 20 were too large by 0.17 eV on average (53% of the measured mean), as an offset and not a factor, and the other hybrids' were larger still. In GaN about 0.07 eV of that comes from how the measured ones are defined. Changes within a host were good to 28%, and those over 0.1 eV had the right sign in 96% of pairs. Ten phonon energies were 37% too low, largely as they leave out the ions beyond the cell.", "light": "Missed. All 16 energies were too low, by 0.45 eV on average (17%; DD-r²SCAN's missed by 12% and HISS's by 11%) and by up to 1.3 in ZnO, though changes over 0.2 eV within a host all had the right sign. Ten widths in GaN were within 11% on average, but their order was unreliable.", "cross_sections": "Missed badly. 30 of 44 got a value. The 16 that release under three times their relaxation energy were off by a median factor of 10, and by up to 10⁵. The other 14 were off by a median factor of about 6,000, and by up to 10¹⁰ or more, nearly all too low, as were all 7 at attractive centres.", "barriers": "Missed. The cross-sections' own had a value for only 11, which missed by 0.02 eV on average, or as much as their size. Of the 16 classical barriers on the curves, 8 were under 0.1 eV, and the rest were 0.12 to 2.3 eV. So a high barrier or a small cross-section here doesn't show that the real capture is slow."}, "known_error": "A random sample, of 69 levels of 25 defects, was repeated in HSE06 in a cell about twice as large, at one k-point. In gaps over 2 eV the levels moved by 0.3% of the gap on average, the relaxation energies by 1.5% of their mean and the barriers by 5% of theirs. In narrower gaps those were 1.3%, 7% and 27%, the last mostly in a few cases. Cross-sections typically moved under twofold, but at worst by over 10⁵ (in Ge). By the later, fuller set of those repeats, about one in nine distances between the minima, and one in seven Huang–Rhys factors, moved by 10% or more. Searching 26 crossings in all coordinates changed their barriers by about 20% of their mean, and lowered 5 by over 0.1 eV. In a small cell, VASP's HSE06 repeated 172 sums of the two relaxation energies to 0.3% of their mean in the wider gaps, and to 0.5% in the narrower. In one more it ended in another electronic state, and was 55% higher. A barrier that rests on an extended curve is rough. Searching 61 defects again, with three times the random moves, found a lower state at 7 of their 183 stable charges (4%).", "definitions": "Q is the mass-weighted distance along the straight line from the higher charge's minimum (x = 0) to the lower's (x = 1). A charge's relaxation energy is its energy at the other's structure above its own minimum. Its phonon energy is from the cell's curvature along Q about that minimum, and its Huang–Rhys factor counts the phonons in its relaxation. A barrier on the curves is the least classical energy at which the two states meet, with the carrier at its band's edge. Tunnelling or a crossing off the line can make a real activation energy far lower, and a repulsive centre's field adds to it. Marcus's is (released − λ)²/4λ, for the mean relaxation energy λ, where the two are within twofold. A capture is inverted if it releases more than the final charge's relaxation energy. Light's energies are vertical ones, between the level and that band's edge. They're given where they lie in the gap and both charges keep the carrier on the defect, and don't show that it glows. A width is at half height, for a Gaussian. It takes one vibration along the line for all those in the cell, and so is narrower than they would give wherever soft and stiff ones both take part. A cross-section is for direct capture by many phonons alone, into one final structure, and is the coefficient over √(3kT/m), with the density-of-states mass. It leaves out capture through excited or hydrogen-like states, other vibrations, Auger capture and light, so a real one can be far larger. The carrier is taken to be in its band, though many oxides trap holes by themselves. A host's atom between the sites, with an empty site beside it, has sometimes just swung aside by about 1 Å, with its bonds whole. A small v is a vacancy.", "notes_with_values_in_HSE06_unless_they_name_another_method": ["Some of these results are doubtful; see the notes after them."], "band_gap_eV": {"HSE06": 3.21, "DD-r²SCAN": 3.69, "HISS": 4.06, "r²SCAN": 2.36}, "level_above_valence_band_eV": {"HSE06": 2.22, "DD-r²SCAN": 2.4, "HISS": 2.62, "r²SCAN": 1.64}, "distance_between_the_minima_u½Å": {"HSE06": 3.74, "DD-r²SCAN": 3.71, "HISS": 3.63, "r²SCAN": 3.73}, "longest_move_of_an_atom_Å": {"HSE06": 0.38, "DD-r²SCAN": 0.38, "HISS": 0.37, "r²SCAN": 0.39}, "part_of_each_relaxation_energy_from_ions_beyond_the_cell_eV": 0.14, "states": [{"charge": 1, "net_spin_μB": 1, "structure_in_HSE06": "One N lies between the sites, with 1 N at 1.36 Å, 2 Ga at 2.02 to 2.03 Å and 1 Ca at 2.20 Å. One Ca lies 0.43 Å from a 4-fold site of Ga, with 4 N at 2.24 to 2.51 Å. One Ca lies 0.97 Å from a 4-fold site of Ga, with 6 N at 2.16 to 2.86 Å and 1 Ga at 2.71 Å. A 4-fold site of N is empty, 1.13 Å from the N, 4.49 Å from the Ca and 1.74 Å from the Ca.", "relaxation_energy_eV": {"HSE06": 1.02, "DD-r²SCAN": 1.05, "HISS": 1.11, "r²SCAN": 0.94}, "phonon_energy_meV": {"HSE06": 22, "DD-r²SCAN": 23, "HISS": 24, "r²SCAN": 22}, "Huang_Rhys_factor": {"HSE06": 41.0, "DD-r²SCAN": 41.0, "HISS": 42.0, "r²SCAN": 38.0}}, {"charge": 0, "net_spin_μB": 2, "structure_in_HSE06": "One N lies between the sites, with 1 N at 1.35 Å, 2 Ga at 2.03 to 2.04 Å and 1 Ca at 2.17 Å. One Ca lies 0.39 Å from a 4-fold site of Ga, with 4 N at 2.23 to 2.45 Å. One Ca lies 0.82 Å from a 4-fold site of Ga, with 4 N at 2.17 to 2.52 Å and 2 Ga at 2.71 to 2.77 Å. A 4-fold site of N is empty, 1.26 Å from the N, 4.53 Å from the Ca and 1.75 Å from the Ca.", "relaxation_is_a_rough_one_from_an_extended_curve_in": "r²SCAN", "relaxation_energy_eV": {"HSE06": 1.12, "DD-r²SCAN": 1.17, "HISS": 1.23, "r²SCAN": 1.07}, "phonon_energy_meV": {"HSE06": 26, "DD-r²SCAN": 27, "HISS": 28, "r²SCAN": 25}, "Huang_Rhys_factor": {"HSE06": 39.0, "DD-r²SCAN": 40.0, "HISS": 40.0, "r²SCAN": 38.0}}], "electron_capture": {"reaction": "Ca_Ga–Ca_Ga(+1) + e⁻ → Ca_Ga–Ca_Ga(0)", "centre": "attractive", "energy_released_eV": {"HSE06": 0.99, "DD-r²SCAN": 1.29, "HISS": 1.44, "r²SCAN": 0.72}, "barrier_rests_on_an_extended_curve_in": "DD-r²SCAN, HISS and r²SCAN", "barrier_on_the_curves_eV": {"HSE06": 0.0, "DD-r²SCAN": 0.0, "HISS": 0.01, "r²SCAN": 0.03}, "Marcus's_barrier_eV": {"HSE06": 0.0, "DD-r²SCAN": 0.01, "HISS": 0.02, "r²SCAN": 0.02}, "emitted_light_eV": {"DD-r²SCAN": 0.12, "HISS": 0.21}, "absorbed_light_that_frees_the_carrier_eV": {"HSE06": 2.01, "DD-r²SCAN": 2.33, "HISS": 2.55, "r²SCAN": 1.66}, "doubts_on_the_cross_section": "A value over 2.1e-13 cm² passes what s-wave scattering allows at 300 K, so it only shows that the capture is very fast.", "direct_multiphonon_cross_section_at_300_K_cm²": {"HSE06": 5e-13, "DD-r²SCAN": 5.9e-13, "HISS": 4.7e-13, "r²SCAN": 1.8e-13}, "its_range_among_the_hybrids_in_decades": 0.1, "in_HSE06": {"coupling_eV_per_u½Å": 0.077, "coupling_taken_at": "Ca_Ga–Ca_Ga(0)", "Sommerfeld_factor_at_300_K": 7.4, "coefficient_at_300_K_cm³_per_s": 1.3e-05, "cross_section_cm²": {"150 K": 1.2e-12, "450 K": 2.9e-13}, "its_activation_energy_near_300_K_eV": -0.03}}, "hole_capture": {"reaction": "Ca_Ga–Ca_Ga(0) + h⁺ → Ca_Ga–Ca_Ga(+1)", "centre": "neutral", "energy_released_eV": {"HSE06": 2.22, "DD-r²SCAN": 2.4, "HISS": 2.62, "r²SCAN": 1.64}, "Marcus's_barrier_eV": {"HSE06": 0.31, "DD-r²SCAN": 0.38, "HISS": 0.45, "r²SCAN": 0.1}, "emitted_light_eV": {"HSE06": 1.21, "DD-r²SCAN": 1.36, "HISS": 1.51, "r²SCAN": 0.71}, "its_width_at_0_K_eV": {"HSE06": 0.41, "DD-r²SCAN": 0.42, "HISS": 0.44, "r²SCAN": 0.39}, "absorbed_light_that_frees_the_carrier_eV": {"DD-r²SCAN": 3.57, "HISS": 3.85}, "direct_multiphonon_cross_section_at_300_K_cm²": {"HSE06": 1.3e-19, "DD-r²SCAN": 1.1e-20, "HISS": 1.8e-21, "r²SCAN": 1.3e-16}, "its_range_among_the_hybrids_in_decades": 1.9, "in_HSE06": {"coupling_eV_per_u½Å": 0.02, "coupling_taken_at": "Ca_Ga–Ca_Ga(+1)", "Sommerfeld_factor_at_300_K": 1.0, "coefficient_at_300_K_cm³_per_s": 1.3e-12, "cross_section_cm²": {"150 K": 2e-20, "450 K": 8e-19}, "its_activation_energy_near_300_K_eV": 0.1}}, "agreement_between_methods": {"the_level_lies": {"in the gap's upper half": "HSE06, DD-r²SCAN, HISS and r²SCAN"}, "the_lower_barrier_on_the_curves_is": {"the electron's": "HSE06, DD-r²SCAN, HISS and r²SCAN"}, "the_electron's_capture_is": {"not inverted": "HSE06 and r²SCAN", "inverted": "DD-r²SCAN and HISS"}, "the_hole's_capture_is": {"inverted": "HSE06, DD-r²SCAN, HISS and r²SCAN"}, "range_of_λ_among_the_hybrids_as_percent_of_its_mean": 9}, "atoms_in_HSE06": {"orbital_that_takes_the_carrier": "By Löwdin's projections at x = 0.5 and one k-point, which can make like atoms differ, it has 39% on Ga3 (mostly p), 7% on Ca2 (mostly d), 6% on N8 (mostly p), 6% on N11 (mostly p) and 6% on N9 (mostly p), and 8% on the half of the atoms that is furthest from the defect.", "bonds_and_near_distances_that_change_most_Å_from_+1_to_0": ["N1–Ga3 3.65 → 3.40", "N8–Ca2 2.853 → 3.014", "N9–Ca2 2.862 → 3.013", "Ga3–Ca2 2.839 → 2.712", "N10–Ca2 2.987 → 3.086", "Ga3–N9 1.878 → 1.969", "Ga3–N8 1.880 → 1.965"], "columns": "atom | place at x = 0, in Å from the defect's middle | move to x = 1, in Å | moments at x = 0 and 1, in μB | Bader charges likewise", "nearest_atoms": ["Ca1 | -2.87 0.40 0.24 | -0.04 0.00 0.00 | 0.02 0.03 | 1.50 1.49", "Ca2 | 0.79 0.89 0.65 | -0.13 -0.05 -0.04 | 0.06 0.18 | 1.43 1.40", "N1 | 0.57 -0.89 -0.63 | -0.13 -0.02 -0.02 | 0.39 0.47 | -0.92 -0.89", "N2 | -0.78 -0.76 -0.53 | -0.12 -0.01 -0.01 | 0.35 0.33 | -0.94 -0.98", "Ga1 | 1.41 -2.42 0.39 | 0.01 0.07 0.00 | 0.01 0.07 | 1.66 1.63", "Ga2 | 1.42 -0.43 -2.41 | 0.01 0.02 0.06 | 0.01 0.06 | 1.67 1.64", "N3 | -0.09 0.52 2.59 | 0.01 0.00 0.04 | 0.01 0.01 | -1.74 -1.75", "N4 | -0.06 2.62 -0.35 | 0.00 0.03 -0.01 | 0.00 0.01 | -1.73 -1.74", "N5 | -3.22 2.54 -0.31 | 0.01 0.01 0.00 | 0.00 0.00 | -1.73 -1.74", "N6 | -3.23 0.50 2.47 | 0.01 0.00 0.01 | 0.00 0.00 | -1.73 -1.74", "N7 | -4.92 -0.46 -0.30 | -0.02 -0.01 -0.01 | 0.00 0.00 | -1.73 -1.74", "Ga3 | 3.62 0.75 0.53 | -0.28 -0.22 -0.14 | 0.00 0.34 | 1.54 1.12", "N8 | 3.07 0.51 2.31 | 0.03 0.01 0.03 | 0.00 0.07 | -1.69 -1.68", "N9 | 3.06 2.37 -0.25 | 0.03 0.01 0.00 | 0.00 0.06 | -1.68 -1.68", "N10 | 1.49 3.27 2.31 | 0.01 0.00 0.00 | 0.00 0.00 | -1.69 -1.70", "N11 | 4.77 -0.41 -0.28 | 0.05 0.00 0.00 | 0.00 0.06 | -1.66 -1.68"]}, "curves_in_HSE06": {"columns": "x | Q in u½Å | the cell's energy in eV above its own minimum, of Ca_Ga–Ca_Ga(+1) | of Ca_Ga–Ca_Ga(0). Brackets mark a point that the curve leaves out, as one charge's electrons are changing their state there or before it, and a dash one that wasn't obtained.", "points": ["-1.81 | -6.77 | 2.606 | –", "-1.33 | -4.96 | 1.401 | –", "-0.86 | -3.22 | 0.594 | –", "-0.41 | -1.52 | 0.134 | (1.532)", "0.00 | 0.00 | 0.000 | 0.980", "0.25 | 0.94 | 0.053 | 0.582", "0.50 | 1.87 | 0.215 | 0.270", "0.75 | 2.81 | 0.488 | 0.070", "1.00 | 3.74 | 0.873 | 0.000", "1.36 | 5.08 | 1.604 | 0.149", "1.71 | 6.42 | 2.514 | 0.600", "2.09 | 7.83 | (3.594) | 1.386", "2.51 | 9.40 | – | 2.563"]}, "host_crystal": {"primitive_cell_Å": ["3.1839 0.0000 0.0000", "-1.5920 2.7574 0.0000", "0.0000 0.0000 5.1846"], "supercell_matrix": [[3, -1, 1], [-2, -3, 2], [1, -2, -2]], "nearest_image_Å": 12.6, "means_over_directions_in_r²SCAN": {"optical_permittivity": 5.43, "static_permittivity": 9.95, "mean_longitudinal_optical_phonon_meV": 91}, "masses_of_one_band_and_valley_in_HSE06": {"electron": {"density_of_states": 0.2, "harmonic_mean": 0.2}, "hole": {"density_of_states": 1.4, "harmonic_mean": 0.51}}}, "notes_on_the_results": {"notes_with_values_in_HSE06_unless_they_name_another_method": ["In r²SCAN the search's lowest Ca_Ga–Ca_Ga(+1) had a net spin of 3 μB, but that method's values here are at HSE06's spin.", "This Ca_Ga–Ca_Ga(0) lies 1.66 eV above the lowest that was found at that charge, and so is metastable. The level between the two charges' lowest states is at 0.57 eV from the valence band's edge.", "Ca_Ga–Ca_Ga(0) is never the lowest charge (a negative U), by at least 0.05 eV: +1 and -1 are equal at 0.52 eV from the valence band's edge.", "At the other charge's structure Ca_Ga–Ca_Ga(0) has a lower electronic state than the one whose values are given: by 1.04 eV in HSE06 (net spin 0 μB) and 1.12 eV in HISS (net spin 0 μB)."]}, "run_times": ["HSE06 relaxation and search for lower electronic states in our DFT code, 4 runs (156 atoms): 23 to 45 s each on one H100.", "HSE06 in our DFT code: both charges' relaxations, the points of both curves, and the searches for lower electronic states (156 atoms): 178 s on one H100.", "HSE06 relaxation of the perfect supercell, and band edges in the primitive cell, in our DFT code (156 atoms): 19 s on one H200.", "HSE06 electron–phonon couplings with the band edges in our DFT code (156 atoms): 155 s on one H100.", "DD-r²SCAN in our DFT code: both charges' relaxations, the points of both curves, and the searches for lower electronic states (156 atoms): 254 s on one H100.", "DD-r²SCAN relaxation of the perfect supercell, and band edges in the primitive cell, in our DFT code (156 atoms): 17 s on one H200.", "HISS in our DFT code: both charges' relaxations, the points of both curves, and the searches for lower electronic states (156 atoms): 234 s on one H100.", "HISS relaxation of the perfect supercell, and band edges in the primitive cell, in our DFT code (156 atoms): 28 s on one H200.", "r²SCAN in our DFT code: both charges' relaxations, the points of both curves, and the searches for lower electronic states (156 atoms): 982 s on 32 vCPUs (AMD EPYC 9755).", "r²SCAN relaxation of the perfect supercell, and band edges in the primitive cell, in our DFT code (156 atoms): 12 s on one H200."]}